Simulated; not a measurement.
{"formula": "Be2C", "space_group": "Fm-3m", "property": "electronic permittivity and Born charges", "method": {"name": "HSE06 perturbation theory, with the ions held, on the structure from r²SCAN", "program": "dft", "known_error": "In our tests of HSE06 on 19 crystals without moments, the electronic permittivity was typically 2% from the measured one, and at worst 35% too low."}, "notes": ["The indices and the reflectance, at normal incidence, hold well below the gap and above the vibrations, and the polarisability is by Clausius and Mossotti's relation.", "The structure's stability wasn't tested in HSE06.", "The remaining notes are on the crystal's structure and ground state.", "The gap in r²SCAN is typically 20 to 30% too narrow, by our tests."], "structure": {"cell": {"a": 4.321}, "sites": [["Be", "8c", 0.25, 0.25, 0.25], ["C", "4a", 0, 0, 0]], "relaxed_in": "r²SCAN", "starting_structure": "a measured one from the Crystallography Open Database"}, "values": {"electronic_permittivity": 6.5, "refractive_index": 2.55, "principal_refractive_indices": [2.549, 2.549, 2.549], "birefringence": 0.0, "reflectance_below_the_gap": 0.19, "electronic_polarisability_Å3_per_formula_unit": 3.12, "electronic_permittivity_tensor": [[6.5, 0, 0], [0, 6.5, 0], [0, 0, 6.5]], "born_charges_e": [{"site": "Be", "mean": 1.56}, {"site": "C", "mean": -3.12}]}, "measured": ["Measured: refractive index 2.635."], "ground_state": {"method": "r²SCAN", "program": "dft", "energy_above_hull_meV_per_atom": 0, "magnetic_order": "none"}, "run_times": {"this_property": ["HSE06 single point (3 atoms, 5×5×5 k-mesh): 4 s on 16 vCPUs (AMD EPYC).", "HSE06 DFPT permittivity and Born charges with their ground state (3 atoms, 5×5×5 k-mesh, 6×6×6 k-mesh for the field's response in a reduced basis, 10×10×10 k-mesh for the sum of the electric susceptibility, 4×4×4 k-mesh for the exact exchange in that response): 19 s on 16 vCPUs (AMD EPYC).", "Together these used 6.1 vCPU-minutes."]}}